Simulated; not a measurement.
{"formula": "Ca8AlSn2", "space_group": "Immm", "property": "Bader charges", "method": {"name": "r²SCAN, with Bader's analysis of the density", "program": "our DFT code", "known_error": "In our tests on over 100 crystals, our DFT code's and VASP's mean charges of an element differed by 0.01 e in the median, and by about 0.3 e at most, in perchlorates, where our DFT code's match a calculation with all the electrons."}, "notes": ["Sites are numbered by element in the order of the structure's list, and are given only where an element's atoms differ by 0.05 e or more.", "A Bader charge is not an oxidation state: in a salt it's usually smaller, and in an alloy it also counts how the atoms share the space.", "Our own script averages the atoms' charges, and gives any maximum of the density on a bond between two like atoms of a non-metal or metalloid to those atoms.", "Electrons between the atoms, as in an electride, count as an atom's unless the density has a maximum there.", "The values leave out spin–orbit coupling."], "values": {"mean_charges_e": {"Ca": 1.16, "Al": -3.56, "Sn": -2.85}, "charges_of_unlike_sites_e": {"Ca1": 1.18, "Ca2": 1.08, "Ca3": 1.18}, "mean_basin_volumes_Å3": {"Ca": 18.9, "Al": 69.7, "Sn": 64.1}}, "structure": {"cell": {"a": 5.464, "b": 7.473, "c": 17.082}, "sites": [["Ca", "4g", 0, 0.2506, 0], ["Ca", "4i", 0, 0, 0.1892], ["Ca", "8l", 0, 0.2344, 0.3622], ["Al", "2b", 0, 0.5, 0.5], ["Sn", "4j", 0.5, 0, 0.3119]], "relaxed_in": "r²SCAN", "starting_structure": "a calculated one from the Alexandria database"}, "ground_state": {"method": "r²SCAN", "program": "our DFT code", "energy_above_hull_meV_per_atom": 88, "magnetic_order": "none"}, "run_times": {"this_property": ["Our DFT code, r²SCAN single point with Bader charges (11 atoms, 243 k-points): 35 s on 4 vCPUs (AMD EPYC)."]}}